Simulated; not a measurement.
{"formula": "Cd3Zn2TeSe4", "space_group": "Imm2", "property": "piezoelectric response", "method": {"name": "r²SCAN+rVV10, from the Berry phases and stresses of strained cells, the Born charges and the vibrations at Γ, at 0 K, with the response to a field in r²SCAN", "program": "dft", "known_error": "In our tests of r²SCAN on three crystals like wurtzite, d₃₃ was 2 to 20% from the measured one, and a soft crystal's coefficients, or those whose electrons' and atoms' parts largely cancel, can be much further off."}, "notes": ["The coefficients are the independent ones of one domain, in Voigt's notation, with x along a and y in the plane of a and b. e is for a held strain, and d for a free crystal.", "The values leave out spin–orbit coupling.", "The remaining notes are on the crystal's structure and ground state.", "Without spin–orbit coupling, a narrow gap in r²SCAN+rVV10 of a compound of Sb, Te, Hg or Tl can be too wide as well as too narrow."], "caution": "Some of these results are doubtful; see the notes after them.", "structure": {"cell": {"a": 4.215, "b": 21.477, "c": 5.929}, "sites": [["Cd", "2a", 0, 0, 0], ["Cd", "4d", 0, 0.3863, 0.0332], ["Zn", "4d", 0, 0.2042, 0.0311], ["Te", "2b", 0, 0.5, 0.804], ["Se", "4d", 0, 0.1101, 0.8001], ["Se", "4d", 0, 0.2904, 0.7558]], "relaxed_in": "r²SCAN+rVV10", "starting_structure": "a calculated one, made by putting other elements into a structure from the Materials Project or the Crystallography Open Database and relaxing it with the learned potential PET-OMat"}, "values": {"largest_longitudinal_e_C_per_m2": 0.15, "largest_longitudinal_d_pC_per_N": 2.8, "largest_shear_d_pC_per_N": 5.4, "size_of_hydrostatic_d_pC_per_N": 0.6, "largest_longitudinal_g_mV_m_per_N": 30.6, "largest_thickness_coupling_k2_percent": 0.3, "largest_shear_thickness_coupling_k2_percent": 0.9, "largest_clamped_film_e31f_C_per_m2": 0.16, "largest_harvesting_figure_GPa": 0.3, "e_C_per_m2": {"e15": 0.13, "e24": -0.15, "e31": 0.11, "e32": -0.09, "e33": 0.03}, "d_pC_per_N": {"d15": 5.0, "d24": -5.4, "d31": 1.7, "d32": -2.0, "d33": 0.9}, "elastic_constants_GPa": {"C11": 81.7, "C12": 31.5, "C13": 44.5, "C22": 93.2, "C23": 50.5, "C33": 67.3, "C44": 27.1, "C55": 25.8, "C66": 11.5}}, "ground_state": {"method": "r²SCAN+rVV10", "program": "dft", "energy_above_hull_meV_per_atom": 29, "magnetic_order": "none"}, "notes_on_the_results": {"notes": ["The longitudinal e is largest in size along (x, y, z) = (0.80, 0.00, 0.61), at +0.15 C/m². Of that, −0.76 comes from the electrons with the atoms held, and +0.91 from the atoms' shifts.", "A plate's most nearly longitudinal thickness vibration has a coupling k² of up to 0.3%, with the plate's normal along (x, y, z) = (0.79, 0.00, 0.62). Along it, the static permittivity with the cell held is 10.2, and the stiffness against stretching is 86 GPa. A shear thickness vibration's k² is up to 0.9%, with the normal along b. Its motion is along (x, y, z) = (0.00, 0.00, 1.00), with an e of 0.15 C/m² in size and a stiffness at zero field of 27.1 GPa. The static permittivity along that normal is 10.4.", "In a film that its substrate holds in the plane, the transverse coefficient e₃₁,f, which is the charge on its faces for a stretch in the plane, is up to 0.16 C/m² in size, with the film's normal along (x, y, z) = (0.00, 0.79, 0.61). With that normal, e₃₁,f is +0.16 C/m² for a stretch along (x, y, z) = (0.00, −0.61, 0.79), against +0.12 for one across that. Of the +0.16, −0.67 comes from the electrons with the atoms held, and +0.83 from the atoms' shifts. The harvesting figure e₃₁,f²/ε is up to 0.3 GPa, with the normal along (x, y, z) = (0.00, 0.79, 0.61), where the film's relative permittivity is 10.2.", "In size, the largest longitudinal d is 2.8 pC/N, along (x, y, z) = (0.78, 0.00, 0.62). The largest voltage coefficient g of a plate with electrodes on its faces, which is d over the free crystal's permittivity, both along its normal, is 30.6 mV m/N, along (x, y, z) = (0.78, 0.00, 0.63). The largest shear coefficient of any cut is 5.4 pC/N in size, with the field along b, and the shear in a plane that contains the field. The hydrostatic coefficient, which is the polarisation that an equal pressure on all sides gives, is 0.6 pC/N in size. For a field along the polar axis, in whichever sense gives the larger result, the least of the three principal strain coefficients is −1.7 pC/N.", "The electrons' and the atoms' parts largely cancel, so e and the figures that follow from it are rough."]}, "run_times": {"this_property": ["r²SCAN+rVV10 finite-difference Γ-point phonons with their ground state (10 atoms, 80 k-points): 1.9 min on 16 vCPUs (AMD EPYC).", "r²SCAN DFPT permittivity and Born charges with their ground state (10 atoms, 80 k-points, further k-points of its own for the field's response): 2.6 min on 4 vCPUs (Intel Xeon 6975P-C).", "r²SCAN+rVV10 single point with Berry-phase polarisation, 7 runs (10 atoms, 11×11×11 k-mesh): 4.0 to 6.3 min each on 16 vCPUs (AMD EPYC), summing to 36 min.", "Together these used 10 vCPU-hours."]}}